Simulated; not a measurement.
{"formula": "HfZn2Al3", "space_group": "Cmmm", "property": "optical response and colour of a metal", "method": {"name": "r²SCAN", "program": "dft", "known_error": "In our tests on 21 metals, its reflectance near 633 nm missed the measured one by 4 percentage points in the median, but by 19 to 28 in copper, TiN and AuAl₂, and in an earlier test by 38 in VN."}, "notes": ["The spectrum is that of independent particles, without local fields or spin–orbit coupling. The free electrons' damping isn't calculated, but taken as 0.1 eV. The transitions between bands are smeared by 0.1 eV, and their lifetimes, which would smooth peaks and dips, are left out.", "A reflectance is a flat surface's at normal incidence, and the colour is that of its mirror reflection in daylight. They and ε are means over polarisations. The film is free-standing and has that mean ε, and the sunlight is AM1.5G. The sphere is far smaller than the wavelength, and a value for a range is a mean over photon energy.", "The lowest plasmon is taken as the first energy at which ε₁ rises through zero with an ε₂ under 2, or under 5 if that zero is sharp. The strongest peak of energy loss can lie far higher. Over 8 eV ε₁ often grazes zero, so the plasmon can be many eV wide, and another zero could have counted. Its energy hasn't been tested against measurement."], "structure": {"cell": {"a": 3.986, "b": 12.167, "c": 3.967}, "sites": [["Hf", "2a", 0, 0, 0], ["Zn", "4i", 0, 0.3284, 0], ["Al", "2c", 0.5, 0, 0.5], ["Al", "4j", 0, 0.1709, 0.5]], "relaxed_in": "r²SCAN", "starting_structure": "a calculated one from the Alexandria database"}, "values": {"unscreened_plasma_energy_of_free_electrons_eV": 5.0, "least_unscreened_plasma_energy_over_polarisations_eV": 4.57, "polarisation_of_plasmon_and_onset": "along a", "lowest_plasmon_eV": 15.99, "interband_onset_eV": null, "reflectance_percent": {"450 nm": 62, "550 nm": 60, "633 nm": 59, "650 nm": 59}, "permittivity_at_633_nm": {"ε1": 6.6, "ε2": 35}, "interband_ε2": {"0.5 eV": 27, "0.75 eV": 22, "1 eV": 24, "1.25 eV": 30, "1.5 eV": 31, "2 eV": 35, "3 eV": 29, "5 eV": 8.5}, "colour_CIELAB": {"L*": 82, "a*": 0, "b*": -2, "C*": 2}, "sunlight_absorbed_by_an_opaque_piece_percent": 39, "daylight_through_a_10_nm_film_percent": 12, "width_of_hyperbolic_range_eV": 0.0, "absorption_of_a_small_sphere_in_water_um2_per_um3": {"400 to 700 nm": 7.8, "700 to 1350 nm": 3.9}, "mean_interband_ε2_from_800_to_2500_nm": 26}, "ground_state": {"method": "r²SCAN", "program": "dft", "energy_above_hull_meV_per_atom": 64, "magnetic_order": "none"}, "notes_on_the_results": {"notes": ["The free electrons' plasma energy is 5.00 eV (5.6 along a, 4.6 along b and 4.7 along c). The plasmon is given for light polarised along a, where the crystal conducts best. That polarisation's ε₁ first rises through zero at 1.08 eV, but with an ε₂ of 19 that is too damped to count as a plasmon. The lowest zero that is sharp, or has little loss, is the plasmon at 15.99 eV.", "Up to 8 eV, the mean ε₂ of the transitions between bands has a local peak of 36 at 1.8 eV. For light polarised along a, the ε₂ of the transitions between bands is already over 1 at 0.3 eV, the lowest energy that is looked at, so no onset is given. A clear window, in which it stays under 1 just above the plasmon, is looked for only where the plasmon lies under 5 eV.", "At 633 nm, by axis, ε is 12 + 24i along a, 4.1 + 51i along b and 3.8 + 32i along c. Depending on the polarisation, it reflects 52% along a, 66% along b and 59% along c, a contrast of 15 points by the unrounded values.", "The absorption of a small sphere of it in water has no strong, clear peak between 0.5 and 5 eV, but rises to 48 μm² per μm³ by 5 eV. The sphere's plasmon needs ε₁ near −3.5 and a small ε₂.", "From 2.06 eV to 3.06 eV, ε₁ is negative for one polarisation and positive for another, and that is the widest of several such stretches. But to count as hyperbolic it has to be larger in size than ε₂ in both, and no such range is 0.05 eV wide. Within that stretch it comes nearest at 2.47 eV, where ε is 8.0 + 35i along a, −8.0 + 36i along b and 3.8 + 25i along c."]}, "run_times": {"this_property": ["r²SCAN single point with independent-particle optics (6 atoms, 648 k-points, 324-point k-mesh for the optics, 66 bands, k·p interpolation between the k-points): 44 s on 4 vCPUs (AMD EPYC)."]}}